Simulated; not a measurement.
{"formula": "RbBi2(SeO3)F5", "space_group": "P2_1/c", "property": "spin–orbit splittings at the band edges", "method": {"name": "r²SCAN with spin–orbit coupling", "program": "dft", "known_error": "In our tests on 11 semiconductors with no atom heavier than tellurium, r²SCAN's split-off energies were typically 5% under the measured ones (in Carrier and Wei, arXiv:cond-mat/0403409), while its gaps are usually too narrow, and its spin splittings have had only one test against measurement (Sakano et al., arXiv:1205.3005)."}, "notes": ["The bands, and so the gap, were made self-consistent with spin–orbit coupling, with no atom moved.", "The crystal has an inversion, which with time reversal keeps every level twofold, so no band's spins are split.", "Coordinates of k are in the reciprocal axes of the conventional cell.", "The remaining notes are on the crystal's structure and ground state.", "With spin–orbit coupling a gap in r²SCAN is usually too narrow, so it needn't be nearer the real one than the gap without."], "caution": "The crystal's structure or ground state is in some doubt; see the notes after the results.", "structure": {"cell": {"a": 9.493, "b": 8.86, "c": 8.954, "beta": 91.8}, "sites": [["Rb", "4e", 0.0128, 0.2431, 0.0213], ["Bi", "4e", 0.2571, 0.507, 0.2638], ["Bi", "4e", 0.2925, 0.5313, 0.7694], ["Se", "4e", 0.4811, 0.242, 0.4763], ["O", "4e", 0.3646, 0.7311, 0.9232], ["O", "4e", 0.4868, 0.6092, 0.6394], ["O", "4e", 0.4971, 0.0913, 0.3577], ["F", "4e", 0.0308, 0.0118, 0.7596], ["F", "4e", 0.1739, 0.748, 0.2154], ["F", "4e", 0.2098, 0.0236, 0.5119], ["F", "4e", 0.2154, 0.0134, 0.0117], ["F", "4e", 0.2335, 0.2466, 0.7663]], "relaxed_in": "r²SCAN", "starting_structure": "a measured one from the Crystallography Open Database"}, "values": {"r²SCAN_gap_without_the_coupling_eV": 4.03, "r²SCAN_gap_with_the_coupling_eV": 3.21, "valence_top_at": "Γ", "conduction_bottom_at": "near k = (0.06, 0, −0.19)", "valence_spin_splitting_meV": 0, "valence_spin_splitting_coefficient_α_eV_Å": 0, "conduction_spin_splitting_meV": 0, "conduction_spin_splitting_coefficient_α_eV_Å": 0}, "ground_state": {"method": "r²SCAN", "program": "dft", "energy_above_hull_meV_per_atom": 0, "magnetic_order": "none"}, "notes_on_the_results": {"notes": ["Without the coupling, the conduction edge at Γ has three levels within 277 meV. With it, the second pair of levels there lies 267 meV higher than the first, and the third 423 meV higher. The closest fit to one threefold level has a split-off energy of 278 meV. That doesn't count as a value, since without the coupling another level lies only 147 meV beyond them, and may be among those pairs.", "Without the coupling, the valence edge isn't a threefold level that lies clear of the other bands, so it gets no split-off energy.", "The remaining notes are on the crystal's structure and ground state.", "The crystal's relaxation began in space group P-1 with 48 atoms in the primitive cell, and ended within 0.03 Å of the higher symmetry of space group P2_1/c.", "The ground state's band edges weren't searched for again with spin–orbit coupling, so its gap with that may be too wide.", "Without spin–orbit coupling, a wide gap in r²SCAN of an oxide of Bi is typically within about 10% of the measured edge of absorption."]}, "run_times": {"this_property": ["r²SCAN+SOC single point with band energies (48 atoms, 16 k-points, with a search for the band edges over many further k-points): 1.7 min on 16 vCPUs (Intel Xeon)."]}}